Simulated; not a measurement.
{"formula": "SiC", "space_group": "R3m", "property": "point defect", "of": {"defect": "C on Si's site", "site": ["Si", "3a", 0, 0, 0.2963]}, "method": {"name": "r²SCAN supercell at one k-point, searched from several starting structures in PBEsol, corrected for its size, and set against HSE06's band edges", "program": "VASP 6.6.1, with our DFT code for the band edges and the permittivity, and pydefect 0.10.1 for the correction", "known_error": "This sort of defect wasn't checked systematically, but donors' levels deeper than 0.1 eV were 0.4 eV from measured ones on average, and anion vacancies' 0.6 eV; formation energies were 0.5 eV off for Schottky and Frenkel pairs, nearly all in halides, and a like calculation of neutral oxygen vacancies was 0.8 eV off."}, "notes": ["An electron that might trap itself beside it wasn't sought. Only the nearest neighbours are listed, so longer bonds may be left out.", "The remaining notes are on the crystal's structure and ground state.", "The gap in r²SCAN is typically 20 to 30% too narrow, by our tests."], "caution": "Some of these results are doubtful; see the notes after them.", "values": {"stable_charges": null, "transition_levels": null, "formation_energy_with_fermi_level_at_valence_band_top_eV": null, "formation_energy_with_fermi_level_in_mid_gap_eV": null}, "structure": {"cell": {"a": 3.078, "c": 68.004}, "sites": [["Si", "3a", 0, 0, 0], ["Si", "3a", 0, 0, 0.0741], ["Si", "3a", 0, 0, 0.1482], ["Si", "3a", 0, 0, 0.2223], ["Si", "3a", 0, 0, 0.2963], ["Si", "3a", 0, 0, 0.4445], ["Si", "3a", 0, 0, 0.5926], ["Si", "3a", 0, 0, 0.7037], ["Si", "3a", 0, 0, 0.8519], ["C", "3a", 0, 0, 0.0278], ["C", "3a", 0, 0, 0.1019], ["C", "3a", 0, 0, 0.1759], ["C", "3a", 0, 0, 0.25], ["C", "3a", 0, 0, 0.3241], ["C", "3a", 0, 0, 0.4723], ["C", "3a", 0, 0, 0.6205], ["C", "3a", 0, 0, 0.7316], ["C", "3a", 0, 0, 0.8797]], "relaxed_in": "r²SCAN", "starting_structure": "a measured one from the Crystallography Open Database"}, "ground_state": {"method": "r²SCAN", "program": "our DFT code", "energy_above_hull_meV_per_atom": 0, "magnetic_order": "none"}, "notes_on_the_results": {"notes": ["Charges from +2 to −2 were calculated, in a supercell of 162 atoms whose images lie 9.2 Å apart. There, at one mean-value k-point, away from Γ, VASP relaxed 18 defect structures with PBEsol, and then, with r²SCAN, the best at each charge that the defect held. A relaxation stops, often at its first step in the second functional, once it is predicted to gain under 4 meV more in the first or 8 meV in the second, and that gain is counted. One that runs out of steps may have up to 50 meV left. The size correction (after Kumagai and Oba) uses a static permittivity of 9.8 to 10.3 by axis. Of three sites it is on the one that is lowest at a charge of 0, by 0.02 and 0.05 eV in PBEsol. Its other charges were started only there, and on another site its levels may differ. Of the nine sites that Si has, only three were calculated.", "The band edges are HSE06's, by our DFT code, 2.9 eV apart. Aligned by the mean electrostatic potential, HSE06's valence-band top lies 0.49 eV below r²SCAN's, and its conduction-band bottom 0.03 eV above r²SCAN's, whose gap is 2.40 eV with the supercell's settings. Unless it is said below, a deep level stays put while those edges move, so its depth changes by that edge's shift.", "The defect's levels aren't settled, since at a charge of +2 a run didn't finish or didn't settle.", "The study goes on without counting those runs of the defect, so none of the numbers below is settled. That leaves no calculated state at a charge of +2, though one there may be stable. It may lie far lower, so any formation energy below may be far too high, and any charge beyond those that were calculated is a guess. The states that are counted give no level in the gap.", "At a charge of 0, it has 4 C at 1.68 Å, where Si had 4 C at 1.88 Å.", "Formation energy, not settled: 3.35 eV with the Fermi level in mid-gap (3.35 eV at the valence-band top and 3.35 eV at the conduction-band bottom), under the conditions of growth that favour the defect most, with chemical potentials, counted from the elements at 0 K, of 0.00 eV for C and −0.60 eV for Si, in equilibrium with elemental C. Under the conditions that favour it least, it costs 1.20 eV more.", "At a charge of +2 at least one starting structure didn't settle, or rearranged the whole cell, and is left out."]}, "run_times": {"this_property": ["Our DFT code, r²SCAN single point (18 atoms, 64 k-points): 4 s on 4 vCPUs (Intel Xeon 6975P-C).", "Our DFT code, HSE06 single point with band energies (18 atoms, 64 k-points, bands at 2 k-points): 58 s on 16 vCPUs (Intel Xeon).", "Our DFT code, r²SCAN single point with band energies (18 atoms, 100 k-points, bands at 4 k-points): 8 s on 4 vCPUs (AMD EPYC).", "Our DFT code, r²SCAN DFPT Γ-point phonons, permittivity and Born charges with their ground state (18 atoms, 64 k-points, further k-points of its own for the field's response): 91 s on 4 vCPUs (Intel Xeon 6975P-C).", "pydefect, finite-size charge corrections, 16 runs: 2 to 4 s each on 4 vCPUs, summing to 48 s.", "Its runs, timed or not, include those on the perfect crystal, and any on an element, but not those behind its hull of competing phases."]}}